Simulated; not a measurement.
{"step": "CH3C(CH2)N* + O* → CH3C(CH)N* + OH*", "face": "Mo(321)", "about": "Part of a network of reactions for the thermal atomic layer deposition of Mo on itself. The slab was cut from the crystal at rev-vdW-DF2's lattice (a = 3.149 Å), and is 8.2 Å thick, with its lowest 45% of atoms held. It has narrow (110) terraces, between close-packed steps. In rev-vdW-DF2's tests of this slab with Cl, CO and an adatom, a finer k-mesh than the energies' moved an energy of adsorption by up to 0.02 eV (0.9%), a wider cell (where the site was the same) by 0.010 eV (0.5%), and more held layers by 0.007 eV (0.4%), where the percentages are of those energies' mean size.", "method": "Plane-wave PAW DFT in our DFT code. rev-vdW-DF2 made the structures and vibrations, from starts that learned potentials proposed, and r²SCAN+rVV10, optB88-vdW and RPBE are single points on those structures. optB88-vdW is close kin to rev-vdW-DF2, so their agreement shows little, and RPBE has no dispersion, so it binds large fragments too weakly. A star marks what is adsorbed. Each fragment is alone in its cell on a clean face, where a film that grows is crowded and rough. Energies are electronic, with no zero-point energy unless they say so. The slab is Mo66, with its lowest 30 atoms held, in a cell of 1.11 nm² by 25 Å, with a dipole correction. Its k-mesh is 2×2 shifted for structures and 3×3 for energies, which are extrapolated from a Gaussian smearing of 0.2 eV. Each energy had a search for lower electronic states. rev-vdW-DF2's also tested for a magnet, and the other methods have spin only where it found one. Wavenumbers are with the slab held still, so by the reduced mass the stretch of a bond to one of its atoms is too low, by up to about half where that atom is much the lighter. Reactants and products are each at their lowest found, and apart, from runs that aren't among those timed here. Atoms count as bonded within 1.22 times the sum of their covalent radii plus 0.1 Å, and hollows of different stacking aren't told apart.", "search": "The learned potential PET-MAD began 18 scans and 40 guesses with the bonds half made, and refined the lowest, which it also tried at 24 other places. Another learned potential climbed from 32 copies of the lowest tops. DFT tried 2 of the lowest paths, and a lower one may exist. Moves between sites and conformers are taken to be faster than the step. One calculator jumped between all these structures, which is the likely cause of any warning on its trajectory's energy.", "known_errors": ["Against 15 barriers of small molecules on Ru, Rh, Ir and NiAl, derived from measurements (three are those of functionals that match molecular beams, one of them RPBE), the mean absolute error was 0.41 eV (46% of the mean size) in rev-vdW-DF2, 0.50 (55%) in r²SCAN+rVV10, 0.35 (39%) in optB88-vdW and 0.16 (18%) in RPBE. On average rev-vdW-DF2 put the 7 from the gas 0.56 eV (77%) too low, the 5 splittings on the surface 0.29 eV (31%) too low and the 3 recombinations 0.28 eV (22%) too high. In rev-vdW-DF2, 29 differences between them of over 0.2 eV (0.87 on average) were 58% off, and 86% had the right sign. So rev-vdW-DF2 missed our pass mark (0.2 eV and 25%, with differences under 50% off and 85% right in sign). RPBE met it. Trends between faces are barely tested. No measured case had a halogen, a precursor or a large ligand, or was on Mo or a silicide.", "A random 162 steps were searched again on PET-MAD alone, about three times as hard and from another seed. In rev-vdW-DF2 its top was over 0.1 eV lower (about 14% of a typical barrier) in 24, and that much higher in 11. Only 10 of the lower ones were converged saddles that lead to the products, and those were at most 0.5 eV lower.", "As a test of the program alone, VASP made r²SCAN+rVV10 single points on the same structures for 1099 steps of smaller fragments without spin. Its barriers differed from our DFT code's by a mean 0.004 eV (0.6% of their mean size), and by at most 0.03."], "outcome": "The top is a saddle that was converged on DFT's forces, with a negative curvature along its mode. DFT relaxations from its two sides gave the structures before and after it. Those could stop at 0.05 eV/Å, so either may be a shelf and no true minimum.", "top_above_the_reactants_eV": {"rev-vdW-DF2": 1.18, "r²SCAN+rVV10": 1.26, "optB88-vdW": 1.17, "RPBE": 1.0, "range": "0.26 eV, 23% of their mean size (0.09 eV without RPBE)"}, "reaction_energy_eV": {"rev-vdW-DF2": 0.23, "r²SCAN+rVV10": 0.23, "optB88-vdW": 0.17, "RPBE": -0.02, "range": "0.25 eV, 154% of their mean size (0.06 eV without RPBE)", "signs": "too near zero to tell"}, "rates": {"about": "By transition-state theory, at kT/h over the highest in free energy of the top and the two sides, with no tunnelling, diffusion or count of equivalent paths. Where two fragments meet, a constant is per site, and is to be multiplied by both coverages. The adsorbate's atoms vibrate harmonically on a rigid slab, with imaginary modes and those under 50 cm⁻¹ raised to that, which understates the entropy of what is loosely bound.", "°C": [200, 300, 400], "forward": {"rev-vdW-DF2_zero_point_change_to_the_top_eV": -0.11, "rev-vdW-DF2_prefactor_over_the_top_at_300_°C_per_s": "5.1e+13", "log10_rate_constant_per_s": {"rev-vdW-DF2": [2.3, 4.3, 5.8], "r²SCAN+rVV10": [1.4, 3.6, 5.2], "optB88-vdW": [2.4, 4.4, 5.9], "RPBE": [4.2, 6.0, 7.2], "range": [2.8, 2.4, 2.0], "range_without_RPBE": [1.0, 0.8, 0.7]}}, "backward": {"rev-vdW-DF2_zero_point_change_to_the_top_eV": -0.13, "rev-vdW-DF2_prefactor_over_the_top_at_300_°C_per_s": "6.5e+12", "log10_rate_constant_per_s": {"rev-vdW-DF2": [4.1, 5.6, 6.7], "r²SCAN+rVV10": [3.2, 4.9, 6.1], "optB88-vdW": [3.5, 5.2, 6.3], "RPBE": [3.3, 5.0, 6.2], "range": [0.9, 0.7, 0.6], "range_without_RPBE": [0.9, 0.7, 0.6]}}}, "in_rev-vdW-DF2": {"apart": {"CH3C(CH2)N*": "C to 2 Mo (×2); H to 1 Mo; N to 3 Mo", "O*": "O to 3 Mo", "CH3C(CH)N*": "C to 2 Mo; N to 3 Mo", "OH*": "O to 2 Mo"}, "along_the_path": {"before": {"eV_against_the_top_on_the_structures_mesh": -0.8, "parting_C1–H2_Å": 1.12, "forming_H2–O10_Å": 2.16, "bonded": "C to 2 Mo; H to 1 Mo; C to 1 Mo; N to 3 Mo; O to 2 Mo"}, "top": {"eV_against_the_top_on_the_structures_mesh": 0.0, "parting_C1–H2_Å": 1.49, "forming_H2–O10_Å": 1.26, "bonded": "C to 2 Mo; H to 1 Mo; N to 3 Mo; O to 2 Mo"}, "after": {"eV_against_the_top_on_the_structures_mesh": -0.85, "parting_C1–H2_Å": 3.03, "forming_H2–O10_Å": 0.97, "bonded": "C to 2 Mo; N to 3 Mo; O to 2 Mo"}}, "at_the_top": {"bonds_to_the_slab_Å": {"C1–Mo(s)": [2.24, 2.39], "H2–Mo(s)": [1.95], "N9–Mo(s)": [2.13, 2.14, 2.16], "O10–Mo(s)": [1.97, 2.1]}, "own_bonds_Å": {"C1–C4": 1.42, "C4–C5": 1.51, "C4–N9": 1.37, "H2–O10": 1.26}, "bader_charge_e": -2.01, "bader_charges_e": {"C1": -0.56, "C4": 0.44, "C5": 0.01, "N9": -1.31, "O10": -1.06}, "work_function_eV": {"clean": 4.45, "with_it": 4.2}, "d_band_centre_of_the_bonded_atoms_when_clean_eV": -0.18, "largest_move_of_a_slab_atom_Å": 0.15, "wavenumbers_cm-1": "1498i 56i 64 166 186 249 268 301 333 403 533 538 568 594 753 879 968 978 1011 1123 1262 1299 1340 1408 1418 1514 2921 2944 2984 3024", "structure_Å": "C1 0.00 0.00 1.62; H2 -1.17 0.91 1.75; H3 -0.09 -0.48 2.61; C4 1.20 0.75 1.46; C5 2.19 0.85 2.59; H6 2.31 -0.11 3.11; H7 3.18 1.19 2.24; H8 1.82 1.58 3.33; N9 1.45 1.44 0.31; O10 -2.35 1.30 1.57; Mo(s) -1.63 0.01 0.08; Mo(s) 0.43 -1.76 0.06; Mo(s) 0.41 0.86 -1.46; Mo(s) 1.39 3.34 -0.65; Mo(s) 3.37 1.41 -0.69; Mo(s) -3.55 1.93 0.14"}}, "run_times": ["a search for a fragment's poses with the learned potential PET-MAD (75 atoms): 267 s on 16 vCPUs (AMD EPYC).", "a search for a step's saddles with the learned potential PET-MAD (76 atoms): 601 s on 16 vCPUs (AMD EPYC).", "rev-vdW-DF2 search for a saddle and its ends in our DFT code, with the learned potential PET-MAD choosing the steps (76 atoms): 735 s on 16 vCPUs (Intel Xeon).", "rev-vdW-DF2 relaxation of a slab in our DFT code (66 atoms): 29 s on 16 vCPUs (AMD EPYC).", "rev-vdW-DF2 single point on a slab in our DFT code, with a search for lower electronic states, 3 runs (66 to 76 atoms): 16 to 380 s each on 16 vCPUs (AMD EPYC).", "r²SCAN+rVV10 single point on a slab in our DFT code, with a search for lower electronic states, 2 runs (66 to 76 atoms): 117 to 246 s each on 16 vCPUs (AMD EPYC, Intel Xeon).", "optB88-vdW single point on a slab in our DFT code, with a search for lower electronic states, 2 runs (66 to 76 atoms): 36 to 88 s each on 16 vCPUs (AMD EPYC, Intel Xeon).", "RPBE single point on a slab in our DFT code, with a search for lower electronic states, 2 runs (66 to 76 atoms): 34 to 70 s each on 16 vCPUs (AMD EPYC).", "searches for saddles and their ends with a learned potential, and not DFT (76 atoms): 20 s on one shared H100.", "rev-vdW-DF2 force constants of an adsorbate by finite differences in our DFT code, 2 runs (76 atoms): 634 to 1,575 s each on 16 vCPUs (Intel Xeon)."]}